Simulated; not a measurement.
{"formula": "Ag6CrF12", "space_group": "R-3", "property": "electronic permittivity and Born charges", "method": {"name": "HSE06 perturbation theory, with the ions held, on the structure from r²SCAN, in its magnetic order", "program": "dft", "known_error": "In our tests of HSE06 on 15 magnetic insulators, beside four in which it gave no value or didn't finish, the electronic permittivity was typically 6% from the measured one, and no crystal's mean error was much over 10%, except in two compounds of Eu, whose values were 20 and 51% too high, but no tested crystal had a moment on a 4d or 5d metal."}, "notes": ["HSE06, or a U, can also open a gap in a crystal that is really a metal, and an insulator's response then doesn't apply to it.", "The structure's stability wasn't tested in HSE06.", "The remaining notes are on the crystal's structure and ground state.", "Without a U, r²SCAN can turn an insulating oxide or halide with moments into a metal.", "r²SCAN can give a metal moments that are too large, or that the real one lacks, and can choose the wrong order."], "caution": "Some of these results are doubtful; see the notes after them.", "structure": {"cell": {"a": 9.935, "c": 9.559}, "sites": [["Ag", "18f", 0.0439, 0.2529, 0.6555], ["Cr", "3a", 0, 0, 0], ["F", "18f", 0.02, 0.2286, 0.3974], ["F", "18f", 0.0451, 0.176, 0.8921]], "relaxed_in": "r²SCAN", "starting_structure": "a calculated one from the Alexandria database"}, "values": {"electronic_permittivity": null, "refractive_index": null, "principal_refractive_indices": null, "birefringence": null, "reflectance_below_the_gap": null, "electronic_polarisability_Å3_per_formula_unit": null, "electronic_permittivity_tensor": null, "born_charges_e": null}, "ground_state": {"method": "r²SCAN", "program": "dft", "energy_above_hull_meV_per_atom": 0, "magnetic_order": "ferrimagnetic"}, "notes_on_the_results": {"notes": ["The numbers that follow are only as calculated, and are too unsure to count as results. The response to a field didn't converge with the k-points of our usual mesh, and a run on a finer one gave no result.", "Electronic permittivity ε∞, with the ions held: 23.28 in the plane of a and b and 4.65 along c, with a mean of 17.07. Well below the gap and above the vibrations, the mean gives a refractive index of 4.132, and the birefringence is 2.669, with the lower index for a field along c.", "Born charges in e, as means over directions: Ag +1.82 (principal values +0.67, +1.98 and +2.81), Cr +2.96 (principal values +2.45, +3.22 and +3.22), F1 −1.49 (principal values −4.97, −1.32 and +1.82), F2 −0.83 (principal values −2.63, −0.05 and +0.20).", "The crystal has no gap in r²SCAN, and a separate run found one of 0.20 eV in HSE06.", "Where the gap without exact exchange is narrow or closed, as it is here, HSE06's electronic permittivity can be far off.", "The remaining notes are on the crystal's structure and ground state.", "A non-collinear magnetic order, of which none was calculated, is likely to be lower."]}, "run_times": {"this_property": ["HSE06 single point (19 atoms, 54 k-points, spin-polarised): 55 s on 16 vCPUs (AMD EPYC).", "HSE06 DFPT permittivity and Born charges with their ground state (19 atoms, 54 k-points, spin-polarised): 64 min on 32 vCPUs (AMD EPYC).", "PBEsol+U single point, 4 runs (19 atoms, spin-polarised): from 9 s (3×3×3 k-mesh, light settings) to 15 s (54 k-points) on 4 vCPUs (AMD EPYC), summing to 45 s.", "PBEsol+U single point (19 atoms, 325 k-points, spin-polarised): 19 s on 16 vCPUs (AMD EPYC).", "PBEsol+U search for the lowest filling of the orbitals, 2 runs (19 atoms, 3×3×3 k-mesh, spin-polarised, light settings): 12 to 14 s each on 4 vCPUs (AMD EPYC).", "PBEsol+U single point with band energies, 2 runs (19 atoms, 325 k-points, spin-polarised): 20 s (bands at 11 k-points) and 45 s (bands at 175 k-points) on 16 vCPUs (AMD EPYC).", "HSE06 DFPT permittivity and Born charges with their ground state, unfinished (19 atoms, 128 k-points, spin-polarised): 10 h on 32 vCPUs (AMD EPYC).", "Together these used 355 vCPU-hours."]}}